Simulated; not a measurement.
{"formula": "KHF2", "space_group": "I4/mcm", "property": "the optical frequencies, with the atoms that move in each", "method": {"name": "lattice dynamics at Γ, starting from the crystal as relaxed in PBE", "program": "our DFT code", "run_in": "PBE", "as_run": ["Our DFT code calculated the vibrations at Γ by perturbation theory in PBE, for the relaxed crystal."], "in_general": "The harmonic frequencies at the zone centre of the primitive cell are calculated in the ground state's own method and magnetic order, for a metal or an insulator. They leave out the longitudinal shift, anharmonicity and the rest of the zone, so they can't show that a crystal is stable. Against 15 or more crystals' measurements, r²SCAN's and HSE06's highest frequency was typically 2 or 3% off, more if soft. Our DFT code gives the force constants, or VASP the forces on displaced atoms, from which our own scripts take them. The scripts impose the crystal's symmetry and the acoustic sum rule, and find the modes."}, "notes": ["Our DFT code calculated the vibrations at Γ by perturbation theory in PBE, for the relaxed crystal."], "structure": {"cell": {"a": 5.75, "c": 6.928}, "sites": [["K", "4a", 0, 0, 0.25], ["H", "4d", 0, 0.5, 0], ["F", "8h", 0.1414, 0.6414, 0]], "relaxed_in": "PBE", "starting_structure": "a measured one from the Crystallography Open Database"}, "values": {"lowest_optical_vibration_at_Γ_in_cm⁻¹": 100, "highest_vibration_at_Γ_without_the_longitudinal_shift_in_cm⁻¹": 1419}, "notes_on_the_results": {"notes": ["Optical vibrations at Γ in cm⁻¹, each with the element that has the largest share of its kinetic energy: 100 (97% F), 102 (×2, 70% K), 122 (×2, 56% F), 124 (×2, 70% F), 126 (100% F), 130 (50% K), 145 (76% K), 159 (×2, 91% F), 176 (76% F), 617 (100% F), 625 (100% F), 1207 (×2, 98% H), 1216 (98% H), 1261 (97% H), 1419 (×2, 98% H). In a polar crystal these are the transverse frequencies.", "Each element's frequency in cm⁻¹, if one of its atoms moved in every primitive cell, all in step, with the other atoms held, as a root mean square over sites and directions: K 111, H 1276 and F 311. The root mean square of all the frequencies at Γ, with the three acoustic ones as zero, is 677 cm⁻¹."]}, "run_times": {"this_calculation": ["Our DFT code, PBE DFPT Γ-point phonons with their ground state (8 atoms, 72 k-points): 21 s on 4 vCPUs (AMD EPYC)."]}}